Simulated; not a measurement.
{"series": "Selective deposition: a molecule's loss from a layer of each inhibitor on amorphous WO₃ with 4.1 OH per nm² (a model of tungsten's native oxide), by H₂O [water]", "what_changes": "the inhibitor", "about": "These values are gathered from the members' own records, and the series may have further members that aren't given here. A pair of members is compared in the methods that have both. The methods disagree on it if two put it in opposite orders, each by more than any stated margin, and it's otherwise too close to tell if one is within that margin. Signs are counted likewise. A percentage is null where the mean size is within the margin. Agreement between methods doesn't show that they're right.", "quantities": [{"quantity": "the energy of the fastest reaction's top, from the reactants, in eV", "methods_and_checks": ["Each member is the first loss from one small, full layer, of a molecule from its better-held half (or of the nearest pairs, for a disulfide). A molecule's going back as it came is left out of the losses by heat. Which sorts were searched depends on what lies near those molecules, such as a proton of the face's, so a difference between members may be their packings' doing. A lower path, or another reaction altogether, may exist. Plane-wave PAW DFT on slabs in the DFT code. Learned potentials proposed the structures, r²SCAN+rVV10 converged them, and any other method is a single point on those. Energies have no zero-point terms. The fastest of the searched reactions is taken for each member, by transition-state theory at 250 °C and 10 Pa, so its sort can change along the series. No rate can exceed the gas's collisions with a site. A star marks what is bound to the surface, and an amorphous face is one small patch, whose sites may not be typical. A product can fall back until its by-product leaves, or until a further step uses it up, which is assumed to take a second. An H atom that splits off an arriving molecule on a metal is assumed not to return. This method's transition states missed our check against measurements: r²SCAN+rVV10 put 18 of 19, mostly of small molecules on silicon and metals, lower against the gas than experiments do, and was off by 0.38 eV on average (76% of their mean size, or 3.7 decades in a rate at 250 °C), and rev-vdW-DF2 by 0.30 eV (59%). A second check judged r²SCAN+rVV10's mean errors by pass marks that we fixed beforehand. Its measurements are mostly of small molecules, and its desorptions mostly of weakly bound ones, near 200 K. The 55 free-energy barriers to desorption from metals were 22% off, mostly too high, which passes, but is no better than guessing one value for all (rev-vdW-DF2 was 30% off, mostly too low, and misses). Without Au and Ag r²SCAN+rVV10's error is 32%, which would miss. The 31 on bare oxides and graphite were 18% off, which passes (rev-vdW-DF2 was 29% off, and misses). The 20 prefactors of desorption were 1.5 decades off, mostly too high, which only just passes, but is no better than guessing one value for all. The 16 free-energy barriers to a first reaction on metals were 26% off, mostly too low, which misses (rev-vdW-DF2 was 26% off, mostly too low, and misses). The 14 free-energy barriers to a layer's decomposition on metals were 51% off, mostly too high, which misses, and is no better than guessing one value for all (rev-vdW-DF2 was 50% off, and misses). The worst was four times too high, in a perfect layer that left its fragments no free site, and 3 more layers gave no value. The 10 chances that a precursor reacts at a collision were 4.2 decades off, too high in 8, which misses, and is no better than guessing one value for all (rev-vdW-DF2 was 4.0 decades off, too high in 8, and misses). About half of those references are our estimates from the dose that saturates a face, whereas the calculation is for its best site. The 12 chances that H₂ or CH₄ reacts at a collision with a metal were 1.6 decades off, too high in 12, which passes (rev-vdW-DF2 was 1.0 decades off, too high in 10, and passes). The 43 full layers' densities were 27% off, which misses. On metals the outcome was right for 42 of 43 molecules that react on heating, and 18 of 27 that leave whole, which misses. Another 5 of its slowest cases hadn't ended. No rate was checked for a precursor of Mo, Ru or Hf, on a native oxide, or for any precursor on a layer. These are calculated steps on ideal slabs, and no forecast of whether or where a film grows, even where the methods agree. A rule that we built on such steps called 22 of 50 published cases of selective deposition rightly (44%), where always saying “no selectivity” gets 25."], "members": [{"member": "AcOH [acetic acid]", "note": "C₂H₃O₂* + H₂O → AcOH + OH*. A stretch of its way has no located saddle, and a higher one may lie there. Bonds other than its own changed too, and the energies include that. D3's coefficients for W switch near these structures, by a step of about 0.13 eV for each such atom, so HSE06-D3(BJ)'s values are less sure. The layer is crowded, in that its weakest molecule gains 0.4 eV less than a lone one in r²SCAN+rVV10. Any one molecule's loss can relieve that, so a fast loss may only thin the layer. ", "r²SCAN+rVV10": 0.86, "rev-vdW-DF2": 0.95, "optB88-vdW": 0.9, "HSE06-D3(BJ)": 0.95}, {"member": "BuPO₃H₂ [butylphosphonic acid]", "note": "C₄H₁₀O₃P* + H₂O → BuPO₃H₂ + OH*. Its top is the highest structure on the lowest way through all that DFT's search calculated, and may be no true saddle. Its top has no imaginary vibration among the atoms that were moved, so it's very flat, or needs more of the face to move. Where a top has no imaginary vibration, its softest one is taken as the reaction's. D3's coefficients for W switch near these structures, by a step of about 0.13 eV for each such atom, so HSE06-D3(BJ)'s values are less sure.", "r²SCAN+rVV10": 1.21, "rev-vdW-DF2": 1.26, "optB88-vdW": 1.24, "HSE06-D3(BJ)": 1.26, "ωB97M-V": 1.4}, {"member": "BuSH [butanethiol]", "note": "C₄H₉S* + H₂O → BuSH + OH*. Its top is the highest structure on the lowest way through all that DFT's search calculated, and may be no true saddle. An estimate of a top's vibrations is raised by 0.18 eV at 500 K, which is the median excess of the calculated ones in like losses. D3's coefficients for W switch near these structures, by a step of about 0.14 eV for each such atom, so HSE06-D3(BJ)'s values are less sure. The layer is crowded, in that its weakest molecule gains 0.5 eV less than a lone one in r²SCAN+rVV10. Any one molecule's loss can relieve that, so a fast loss may only thin the layer.", "r²SCAN+rVV10": 0.94, "rev-vdW-DF2": 0.96, "optB88-vdW": 0.91, "HSE06-D3(BJ)": 0.98}, {"member": "EtOH [ethanol]", "note": "C₂H₅O* + H₂O → EtOH + OH*. Another proposed path, which might be lower, came to nothing in DFT. D3's coefficients for W switch near these structures, by a step of about 0.13 eV for each such atom, so HSE06-D3(BJ)'s values are less sure. The layer is crowded, in that its weakest molecule gains 0.4 eV less than a lone one in r²SCAN+rVV10. Any one molecule's loss can relieve that, so a fast loss may only thin the layer.", "r²SCAN+rVV10": 0.88, "rev-vdW-DF2": 0.92, "optB88-vdW": 0.9, "HSE06-D3(BJ)": 1.27, "ωB97M-V": 1.06}, {"member": "Si(nPr)(OMe)₃ [trimethoxy(propyl)silane]", "note": "C₅H₁₃O₂Si* + H₂O → C₅H₁₄O₃Si + H*. In r²SCAN+rVV10 its products lie 0.38 eV above that top, which can matter more to its rate. D3's coefficients for W switch near these structures, by a step of about 0.13 eV for each such atom, so HSE06-D3(BJ)'s values are less sure. The layer is crowded, in that its weakest molecule gains 0.3 eV less than a lone one in r²SCAN+rVV10. Any one molecule's loss can relieve that, so a fast loss may only thin the layer. ", "r²SCAN+rVV10": 0.53, "rev-vdW-DF2": 0.64, "optB88-vdW": 0.64, "HSE06-D3(BJ)": 0.76, "ωB97M-V": 0.65}, {"member": "hexyne [3-hexyne]", "note": "C₆H₁₁O* + H₂O → C₆H₁₂O + OH*. D3's coefficients for W switch near these structures, by a step of about 0.13 eV for each such atom, so HSE06-D3(BJ)'s values are less sure. The layer is crowded, in that its weakest molecule gains 0.4 eV less than a lone one in r²SCAN+rVV10. Any one molecule's loss can relieve that, so a fast loss may only thin the layer. The C₆H₁₂O that leaves is the enol. The ketone wasn't searched, and may leave sooner.", "r²SCAN+rVV10": 1.12, "rev-vdW-DF2": 1.12, "optB88-vdW": 1.1, "HSE06-D3(BJ)": 1.28}], "agreement": {"margin": 0.03, "all methods": {"on_each_member's_sign": {"agree": 6, "disagree": 0}, "on_each_pair's_order": {"agree": 9, "disagree": 1, "too_close_to_tell": 5}}, "rev-vdW-DF2 against r²SCAN+rVV10": {"on_each_member's_sign": {"agree": 6, "disagree": 0}, "on_each_pair's_order": {"agree": 13, "disagree": 0, "too_close_to_tell": 2}, "mean_difference": 0.0517, "mean_absolute_difference_as_percent_of_the_mean_size": 5.6, "mean_absolute_difference_in_changes_between_members_as_percent_of_their_mean_size": 18.2}, "optB88-vdW against r²SCAN+rVV10": {"on_each_member's_sign": {"agree": 6, "disagree": 0}, "on_each_pair's_order": {"agree": 12, "disagree": 0, "too_close_to_tell": 3}, "mean_difference": 0.025, "mean_absolute_difference_as_percent_of_the_mean_size": 4.5, "mean_absolute_difference_in_changes_between_members_as_percent_of_their_mean_size": 21.0}, "HSE06-D3(BJ) against r²SCAN+rVV10": {"on_each_member's_sign": {"agree": 6, "disagree": 0}, "on_each_pair's_order": {"agree": 9, "disagree": 1, "too_close_to_tell": 5}, "mean_difference": 0.16, "mean_absolute_difference_as_percent_of_the_mean_size": 17.3, "mean_absolute_difference_in_changes_between_members_as_percent_of_their_mean_size": 55.7}, "ωB97M-V against r²SCAN+rVV10": {"on_each_member's_sign": {"agree": 3, "disagree": 0}, "on_each_pair's_order": {"agree": 3, "disagree": 0}, "mean_difference": 0.163, "mean_absolute_difference_as_percent_of_the_mean_size": 18.7, "mean_absolute_difference_in_changes_between_members_as_percent_of_their_mean_size": 10.3}}}, {"quantity": "the fastest reaction's barrier from the bound molecule, in eV", "methods_and_checks": ["Each member is the first loss from one small, full layer, of a molecule from its better-held half (or of the nearest pairs, for a disulfide). A molecule's going back as it came is left out of the losses by heat. Which sorts were searched depends on what lies near those molecules, such as a proton of the face's, so a difference between members may be their packings' doing. A lower path, or another reaction altogether, may exist. Plane-wave PAW DFT on slabs in the DFT code. Learned potentials proposed the structures, r²SCAN+rVV10 converged them, and any other method is a single point on those. Energies have no zero-point terms. The fastest of the searched reactions is taken for each member, by transition-state theory at 250 °C and 10 Pa, so its sort can change along the series. No rate can exceed the gas's collisions with a site. A star marks what is bound to the surface, and an amorphous face is one small patch, whose sites may not be typical. A product can fall back until its by-product leaves, or until a further step uses it up, which is assumed to take a second. An H atom that splits off an arriving molecule on a metal is assumed not to return. This method's transition states missed our check against measurements: r²SCAN+rVV10 put 18 of 19, mostly of small molecules on silicon and metals, lower against the gas than experiments do, and was off by 0.38 eV on average (76% of their mean size, or 3.7 decades in a rate at 250 °C), and rev-vdW-DF2 by 0.30 eV (59%). A second check judged r²SCAN+rVV10's mean errors by pass marks that we fixed beforehand. Its measurements are mostly of small molecules, and its desorptions mostly of weakly bound ones, near 200 K. The 55 free-energy barriers to desorption from metals were 22% off, mostly too high, which passes, but is no better than guessing one value for all (rev-vdW-DF2 was 30% off, mostly too low, and misses). Without Au and Ag r²SCAN+rVV10's error is 32%, which would miss. The 31 on bare oxides and graphite were 18% off, which passes (rev-vdW-DF2 was 29% off, and misses). The 20 prefactors of desorption were 1.5 decades off, mostly too high, which only just passes, but is no better than guessing one value for all. The 16 free-energy barriers to a first reaction on metals were 26% off, mostly too low, which misses (rev-vdW-DF2 was 26% off, mostly too low, and misses). The 14 free-energy barriers to a layer's decomposition on metals were 51% off, mostly too high, which misses, and is no better than guessing one value for all (rev-vdW-DF2 was 50% off, and misses). The worst was four times too high, in a perfect layer that left its fragments no free site, and 3 more layers gave no value. The 10 chances that a precursor reacts at a collision were 4.2 decades off, too high in 8, which misses, and is no better than guessing one value for all (rev-vdW-DF2 was 4.0 decades off, too high in 8, and misses). About half of those references are our estimates from the dose that saturates a face, whereas the calculation is for its best site. The 12 chances that H₂ or CH₄ reacts at a collision with a metal were 1.6 decades off, too high in 12, which passes (rev-vdW-DF2 was 1.0 decades off, too high in 10, and passes). The 43 full layers' densities were 27% off, which misses. On metals the outcome was right for 42 of 43 molecules that react on heating, and 18 of 27 that leave whole, which misses. Another 5 of its slowest cases hadn't ended. No rate was checked for a precursor of Mo, Ru or Hf, on a native oxide, or for any precursor on a layer. These are calculated steps on ideal slabs, and no forecast of whether or where a film grows, even where the methods agree. A rule that we built on such steps called 22 of 50 published cases of selective deposition rightly (44%), where always saying “no selectivity” gets 25."], "members": [{"member": "AcOH [acetic acid]", "note": "C₂H₃O₂* + H₂O → AcOH + OH*. A stretch of its way has no located saddle, and a higher one may lie there. Bonds other than its own changed too, and the energies include that. D3's coefficients for W switch near these structures, by a step of about 0.13 eV for each such atom, so HSE06-D3(BJ)'s values are less sure. The layer is crowded, in that its weakest molecule gains 0.4 eV less than a lone one in r²SCAN+rVV10. Any one molecule's loss can relieve that, so a fast loss may only thin the layer. ", "r²SCAN+rVV10": 1.78, "rev-vdW-DF2": 1.79, "optB88-vdW": 1.8, "HSE06-D3(BJ)": 1.88}, {"member": "BuPO₃H₂ [butylphosphonic acid]", "note": "C₄H₁₀O₃P* + H₂O → BuPO₃H₂ + OH*. Its top is the highest structure on the lowest way through all that DFT's search calculated, and may be no true saddle. Its top has no imaginary vibration among the atoms that were moved, so it's very flat, or needs more of the face to move. Where a top has no imaginary vibration, its softest one is taken as the reaction's. D3's coefficients for W switch near these structures, by a step of about 0.13 eV for each such atom, so HSE06-D3(BJ)'s values are less sure.", "r²SCAN+rVV10": 1.86, "rev-vdW-DF2": 1.85, "optB88-vdW": 1.88, "HSE06-D3(BJ)": 1.85, "ωB97M-V": 1.96}, {"member": "BuSH [butanethiol]", "note": "C₄H₉S* + H₂O → BuSH + OH*. Its top is the highest structure on the lowest way through all that DFT's search calculated, and may be no true saddle. An estimate of a top's vibrations is raised by 0.18 eV at 500 K, which is the median excess of the calculated ones in like losses. D3's coefficients for W switch near these structures, by a step of about 0.14 eV for each such atom, so HSE06-D3(BJ)'s values are less sure. The layer is crowded, in that its weakest molecule gains 0.5 eV less than a lone one in r²SCAN+rVV10. Any one molecule's loss can relieve that, so a fast loss may only thin the layer.", "r²SCAN+rVV10": 1.46, "rev-vdW-DF2": 1.44, "optB88-vdW": 1.46, "HSE06-D3(BJ)": 1.38}, {"member": "EtOH [ethanol]", "note": "C₂H₅O* + H₂O → EtOH + OH*. Another proposed path, which might be lower, came to nothing in DFT. D3's coefficients for W switch near these structures, by a step of about 0.13 eV for each such atom, so HSE06-D3(BJ)'s values are less sure. The layer is crowded, in that its weakest molecule gains 0.4 eV less than a lone one in r²SCAN+rVV10. Any one molecule's loss can relieve that, so a fast loss may only thin the layer.", "r²SCAN+rVV10": 1.5, "rev-vdW-DF2": 1.43, "optB88-vdW": 1.47, "HSE06-D3(BJ)": 1.76, "ωB97M-V": 1.58}, {"member": "Si(nPr)(OMe)₃ [trimethoxy(propyl)silane]", "note": "C₅H₁₃O₂Si* + H₂O → C₅H₁₄O₃Si + H*. In r²SCAN+rVV10 its products lie 0.38 eV above that top, which can matter more to its rate. D3's coefficients for W switch near these structures, by a step of about 0.13 eV for each such atom, so HSE06-D3(BJ)'s values are less sure. The layer is crowded, in that its weakest molecule gains 0.3 eV less than a lone one in r²SCAN+rVV10. Any one molecule's loss can relieve that, so a fast loss may only thin the layer. ", "r²SCAN+rVV10": 0.91, "rev-vdW-DF2": 0.94, "optB88-vdW": 0.99, "HSE06-D3(BJ)": 1.06, "ωB97M-V": 0.97}, {"member": "hexyne [3-hexyne]", "note": "C₆H₁₁O* + H₂O → C₆H₁₂O + OH*. D3's coefficients for W switch near these structures, by a step of about 0.13 eV for each such atom, so HSE06-D3(BJ)'s values are less sure. The layer is crowded, in that its weakest molecule gains 0.4 eV less than a lone one in r²SCAN+rVV10. Any one molecule's loss can relieve that, so a fast loss may only thin the layer. The C₆H₁₂O that leaves is the enol. The ketone wasn't searched, and may leave sooner.", "r²SCAN+rVV10": 1.57, "rev-vdW-DF2": 1.52, "optB88-vdW": 1.56, "HSE06-D3(BJ)": 1.6}], "agreement": {"margin": 0.03, "all methods": {"on_each_member's_sign": {"agree": 6, "disagree": 0}, "on_each_pair's_order": {"agree": 12, "disagree": 1, "too_close_to_tell": 2}}, "rev-vdW-DF2 against r²SCAN+rVV10": {"on_each_member's_sign": {"agree": 6, "disagree": 0}, "on_each_pair's_order": {"agree": 14, "disagree": 0, "too_close_to_tell": 1}, "mean_difference": -0.0183, "mean_absolute_difference_as_percent_of_the_mean_size": 2.1, "mean_absolute_difference_in_changes_between_members_as_percent_of_their_mean_size": 11.9}, "optB88-vdW against r²SCAN+rVV10": {"on_each_member's_sign": {"agree": 6, "disagree": 0}, "on_each_pair's_order": {"agree": 14, "disagree": 0, "too_close_to_tell": 1}, "mean_difference": 0.0133, "mean_absolute_difference_as_percent_of_the_mean_size": 1.8, "mean_absolute_difference_in_changes_between_members_as_percent_of_their_mean_size": 11.4}, "HSE06-D3(BJ) against r²SCAN+rVV10": {"on_each_member's_sign": {"agree": 6, "disagree": 0}, "on_each_pair's_order": {"agree": 13, "disagree": 1, "too_close_to_tell": 1}, "mean_difference": 0.075, "mean_absolute_difference_as_percent_of_the_mean_size": 6.9, "mean_absolute_difference_in_changes_between_members_as_percent_of_their_mean_size": 38.9}, "ωB97M-V against r²SCAN+rVV10": {"on_each_member's_sign": {"agree": 3, "disagree": 0}, "on_each_pair's_order": {"agree": 3, "disagree": 0}, "mean_difference": 0.08, "mean_absolute_difference_as_percent_of_the_mean_size": 5.6, "mean_absolute_difference_in_changes_between_members_as_percent_of_their_mean_size": 4.2}}}, {"quantity": "the fastest reaction's effective free-energy barrier G at 250 °C and 10 Pa, in eV, such that its rate for a site is (kT/h) exp(−G/kT)", "methods_and_checks": ["Each member is the first loss from one small, full layer, of a molecule from its better-held half (or of the nearest pairs, for a disulfide). A molecule's going back as it came is left out of the losses by heat. Which sorts were searched depends on what lies near those molecules, such as a proton of the face's, so a difference between members may be their packings' doing. A lower path, or another reaction altogether, may exist. Plane-wave PAW DFT on slabs in the DFT code. Learned potentials proposed the structures, r²SCAN+rVV10 converged them, and any other method is a single point on those. Energies have no zero-point terms. The fastest of the searched reactions is taken for each member, by transition-state theory at 250 °C and 10 Pa, so its sort can change along the series. No rate can exceed the gas's collisions with a site. A star marks what is bound to the surface, and an amorphous face is one small patch, whose sites may not be typical. A product can fall back until its by-product leaves, or until a further step uses it up, which is assumed to take a second. An H atom that splits off an arriving molecule on a metal is assumed not to return. This method's transition states missed our check against measurements: r²SCAN+rVV10 put 18 of 19, mostly of small molecules on silicon and metals, lower against the gas than experiments do, and was off by 0.38 eV on average (76% of their mean size, or 3.7 decades in a rate at 250 °C), and rev-vdW-DF2 by 0.30 eV (59%). A second check judged r²SCAN+rVV10's mean errors by pass marks that we fixed beforehand. Its measurements are mostly of small molecules, and its desorptions mostly of weakly bound ones, near 200 K. The 55 free-energy barriers to desorption from metals were 22% off, mostly too high, which passes, but is no better than guessing one value for all (rev-vdW-DF2 was 30% off, mostly too low, and misses). Without Au and Ag r²SCAN+rVV10's error is 32%, which would miss. The 31 on bare oxides and graphite were 18% off, which passes (rev-vdW-DF2 was 29% off, and misses). The 20 prefactors of desorption were 1.5 decades off, mostly too high, which only just passes, but is no better than guessing one value for all. The 16 free-energy barriers to a first reaction on metals were 26% off, mostly too low, which misses (rev-vdW-DF2 was 26% off, mostly too low, and misses). The 14 free-energy barriers to a layer's decomposition on metals were 51% off, mostly too high, which misses, and is no better than guessing one value for all (rev-vdW-DF2 was 50% off, and misses). The worst was four times too high, in a perfect layer that left its fragments no free site, and 3 more layers gave no value. The 10 chances that a precursor reacts at a collision were 4.2 decades off, too high in 8, which misses, and is no better than guessing one value for all (rev-vdW-DF2 was 4.0 decades off, too high in 8, and misses). About half of those references are our estimates from the dose that saturates a face, whereas the calculation is for its best site. The 12 chances that H₂ or CH₄ reacts at a collision with a metal were 1.6 decades off, too high in 12, which passes (rev-vdW-DF2 was 1.0 decades off, too high in 10, and passes). The 43 full layers' densities were 27% off, which misses. On metals the outcome was right for 42 of 43 molecules that react on heating, and 18 of 27 that leave whole, which misses. Another 5 of its slowest cases hadn't ended. No rate was checked for a precursor of Mo, Ru or Hf, on a native oxide, or for any precursor on a layer. These are calculated steps on ideal slabs, and no forecast of whether or where a film grows, even where the methods agree. A rule that we built on such steps called 22 of 50 published cases of selective deposition rightly (44%), where always saying “no selectivity” gets 25."], "members": [{"member": "AcOH [acetic acid]", "note": "C₂H₃O₂* + H₂O → AcOH + OH*. A stretch of its way has no located saddle, and a higher one may lie there. Bonds other than its own changed too, and the energies include that. In r²SCAN+rVV10 that rate is 10^-8.3 s⁻¹. D3's coefficients for W switch near these structures, by a step of about 0.13 eV for each such atom, so HSE06-D3(BJ)'s values are less sure. The layer is crowded, in that its weakest molecule gains 0.4 eV less than a lone one in r²SCAN+rVV10. Any one molecule's loss can relieve that, so a fast loss may only thin the layer. ", "r²SCAN+rVV10": 2.21, "rev-vdW-DF2": 2.3, "optB88-vdW": 2.26, "HSE06-D3(BJ)": 2.31}, {"member": "BuPO₃H₂ [butylphosphonic acid]", "note": "C₄H₁₀O₃P* + H₂O → BuPO₃H₂ + OH*. Its top is the highest structure on the lowest way through all that DFT's search calculated, and may be no true saddle. Its top has no imaginary vibration among the atoms that were moved, so it's very flat, or needs more of the face to move. Where a top has no imaginary vibration, its softest one is taken as the reaction's. In r²SCAN+rVV10 that rate is 10^-12.0 s⁻¹. D3's coefficients for W switch near these structures, by a step of about 0.13 eV for each such atom, so HSE06-D3(BJ)'s values are less sure.", "r²SCAN+rVV10": 2.6, "rev-vdW-DF2": 2.65, "optB88-vdW": 2.64, "HSE06-D3(BJ)": 2.65, "ωB97M-V": 2.8}, {"member": "BuSH [butanethiol]", "note": "C₄H₉S* + H₂O → BuSH + OH*. Its top is the highest structure on the lowest way through all that DFT's search calculated, and may be no true saddle. An estimate of a top's vibrations is raised by 0.18 eV at 500 K, which is the median excess of the calculated ones in like losses. In r²SCAN+rVV10 that rate is 10^-8.9 s⁻¹. D3's coefficients for W switch near these structures, by a step of about 0.14 eV for each such atom, so HSE06-D3(BJ)'s values are less sure. The layer is crowded, in that its weakest molecule gains 0.5 eV less than a lone one in r²SCAN+rVV10. Any one molecule's loss can relieve that, so a fast loss may only thin the layer.", "r²SCAN+rVV10": 2.28, "rev-vdW-DF2": 2.3, "optB88-vdW": 2.25, "HSE06-D3(BJ)": 2.32}, {"member": "EtOH [ethanol]", "note": "C₂H₅O* + H₂O → EtOH + OH*. Another proposed path, which might be lower, came to nothing in DFT. In r²SCAN+rVV10 that rate is 10^-5.2 s⁻¹. D3's coefficients for W switch near these structures, by a step of about 0.13 eV for each such atom, so HSE06-D3(BJ)'s values are less sure. The layer is crowded, in that its weakest molecule gains 0.4 eV less than a lone one in r²SCAN+rVV10. Any one molecule's loss can relieve that, so a fast loss may only thin the layer.", "r²SCAN+rVV10": 1.89, "rev-vdW-DF2": 1.94, "optB88-vdW": 1.92, "HSE06-D3(BJ)": 2.28, "ωB97M-V": 2.07}, {"member": "Si(nPr)(OMe)₃ [trimethoxy(propyl)silane]", "note": "C₅H₁₃O₂Si* + H₂O → C₅H₁₄O₃Si + H*. In r²SCAN+rVV10 its products lie 0.38 eV above that top, which can matter more to its rate. In r²SCAN+rVV10 that rate is 10^-5.6 s⁻¹. D3's coefficients for W switch near these structures, by a step of about 0.13 eV for each such atom, so HSE06-D3(BJ)'s values are less sure. The layer is crowded, in that its weakest molecule gains 0.3 eV less than a lone one in r²SCAN+rVV10. Any one molecule's loss can relieve that, so a fast loss may only thin the layer. ", "r²SCAN+rVV10": 1.93, "rev-vdW-DF2": 2.04, "optB88-vdW": 2.04, "HSE06-D3(BJ)": 2.16, "ωB97M-V": 2.05}, {"member": "hexyne [3-hexyne]", "note": "C₆H₁₁O* + H₂O → C₆H₁₂O + OH*. In r²SCAN+rVV10 that rate is 10^-10.6 s⁻¹. D3's coefficients for W switch near these structures, by a step of about 0.13 eV for each such atom, so HSE06-D3(BJ)'s values are less sure. The layer is crowded, in that its weakest molecule gains 0.4 eV less than a lone one in r²SCAN+rVV10. Any one molecule's loss can relieve that, so a fast loss may only thin the layer. The C₆H₁₂O that leaves is the enol. The ketone wasn't searched, and may leave sooner.", "r²SCAN+rVV10": 2.45, "rev-vdW-DF2": 2.46, "optB88-vdW": 2.43, "HSE06-D3(BJ)": 2.62}], "agreement": {"margin": 0.05, "all methods": {"on_each_member's_sign": {"agree": 6, "disagree": 0}, "on_each_pair's_order": {"agree": 10, "disagree": 1, "too_close_to_tell": 4}}, "rev-vdW-DF2 against r²SCAN+rVV10": {"on_each_member's_sign": {"agree": 6, "disagree": 0}, "on_each_pair's_order": {"agree": 13, "disagree": 0, "too_close_to_tell": 2}, "mean_difference": 0.055, "mean_absolute_difference_as_percent_of_the_mean_size": 2.5, "mean_absolute_difference_in_changes_between_members_as_percent_of_their_mean_size": 13.7}, "optB88-vdW against r²SCAN+rVV10": {"on_each_member's_sign": {"agree": 6, "disagree": 0}, "on_each_pair's_order": {"agree": 13, "disagree": 0, "too_close_to_tell": 2}, "mean_difference": 0.03, "mean_absolute_difference_as_percent_of_the_mean_size": 2.1, "mean_absolute_difference_in_changes_between_members_as_percent_of_their_mean_size": 17.8}, "HSE06-D3(BJ) against r²SCAN+rVV10": {"on_each_member's_sign": {"agree": 6, "disagree": 0}, "on_each_pair's_order": {"agree": 10, "disagree": 0, "too_close_to_tell": 5}, "mean_difference": 0.163, "mean_absolute_difference_as_percent_of_the_mean_size": 7.3, "mean_absolute_difference_in_changes_between_members_as_percent_of_their_mean_size": 45.6}, "ωB97M-V against r²SCAN+rVV10": {"on_each_member's_sign": {"agree": 3, "disagree": 0}, "on_each_pair's_order": {"agree": 2, "disagree": 0, "too_close_to_tell": 1}, "mean_difference": 0.167, "mean_absolute_difference_as_percent_of_the_mean_size": 7.8, "mean_absolute_difference_in_changes_between_members_as_percent_of_their_mean_size": 11.3}}}]}